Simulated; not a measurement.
{"formula": "KCdPdCl6", "space_group": "C2", "property": "band gap", "method": {"name": "HSE06, without phonons or spin–orbit coupling", "program": "dft", "known_error": "In our one test on a magnet of a 4d or 5d metal HSE06's gap was about 2 eV wider than the measured one, and in 44 magnetic insulators of 3d metals it missed by 0.7 eV on average."}, "notes": ["Whether the gap is direct is judged in the zone of the magnetic cell, which is twice as large as the crystal's primitive cell and folds its bands.", "The remaining notes are on the crystal's structure and ground state.", "r²SCAN+rVV10 can choose the wrong magnetic order, or give one to a crystal that really has none."], "caution": "The crystal's structure or ground state is in some doubt; see the notes after the results.", "structure": {"cell": {"a": 6.729, "b": 10.952, "c": 6.718, "beta": 92.68}, "sites": [["K", "2a", 0, 0, 0], ["Cd", "2b", 0, 0.676, 0.5], ["Pd", "2b", 0, 0.3294, 0.5], ["Cl", "4c", 0.1384, 0.483, 0.7032], ["Cl", "4c", 0.1666, 0.1826, 0.6999], ["Cl", "4c", 0.2041, 0.8161, 0.7323]], "relaxed_in": "r²SCAN+rVV10", "starting_structure": "a calculated one from the Alexandria database"}, "values": {"band_gap_eV": 1.96, "gap_type": "indirect", "least_direct_gap_eV": 2.01, "sizes_of_the_largest_moments_within_atomic_spheres_μB": {"Pd": 0.56, "Cl": 0.14}}, "ground_state": {"method": "r²SCAN+rVV10", "program": "dft", "energy_above_hull_meV_per_atom": 64, "band_gap_eV": 0.87, "magnetic_order": "antiferromagnetic", "kind_of_order_is_decided_in_this_method": false}, "notes_on_the_results": {"notes": ["The remaining notes are on the crystal's structure and ground state.", "The magnetic order is undecided, since the lowest states are too close to rank with confidence.", "The gap depends on the order: in r²SCAN+rVV10 and on the same k-points, another state, with a net moment of 1.0 μB per formula unit, has a gap that is 0.07 eV narrower."]}, "run_times": {"this_property": ["HSE06 single point with band energies (18 atoms, 18 k-points, bands at 6 k-points, spin-polarised): 2.1 min on 16 vCPUs (Intel Xeon)."]}}